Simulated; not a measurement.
{"formula": "K3NaSe4", "space_group": "Immm", "property": "spin–orbit splittings at the band edges", "method": {"name": "r²SCAN with spin–orbit coupling", "program": "dft", "known_error": "In our tests on 11 semiconductors with no atom heavier than tellurium, r²SCAN's split-off energies were typically 5% under the measured ones (in Carrier and Wei, arXiv:cond-mat/0403409), while its gaps are usually too narrow, and its spin splittings have had only one test against measurement (Sakano et al., arXiv:1205.3005)."}, "notes": ["The bands, and so the gap, were made self-consistent with spin–orbit coupling, with no atom moved.", "The crystal has an inversion, which with time reversal keeps every level twofold, so no band's spins are split.", "Coordinates of k are in the reciprocal axes of the conventional cell."], "caution": "Some of these results are doubtful; see the notes after them.", "structure": {"cell": {"a": 4.853, "b": 5.939, "c": 17.832}, "sites": [["K", "2a", 0, 0, 0], ["K", "4j", 0.5, 0, 0.2966], ["Na", "2c", 0.5, 0.5, 0], ["Se", "8l", 0, 0.2982, 0.3758]], "relaxed_in": "r²SCAN+rVV10", "starting_structure": "a calculated one from the Alexandria database"}, "values": {"r²SCAN_gap_without_the_coupling_eV": 0.66, "r²SCAN_gap_with_the_coupling_eV": 0.64, "valence_top_at": "Γ", "conduction_bottom_at": "near k = (0, 0.5, 0)", "valence_spin_splitting_meV": 0, "valence_spin_splitting_coefficient_α_eV_Å": 0, "conduction_spin_splitting_meV": 0, "conduction_spin_splitting_coefficient_α_eV_Å": 0}, "ground_state": {"method": "r²SCAN+rVV10", "program": "dft", "energy_above_hull_meV_per_atom": 61, "magnetic_order": "none"}, "notes_on_the_results": {"notes": ["Without the coupling, the valence edge at Γ has three levels within 385 meV. With it, the second pair of levels there lies 191 meV lower than the first, and the third 471 meV lower. The closest fit to one threefold level has a split-off energy of 267 meV. That doesn't count as a value, since levels so far apart may be unrelated, and fit by chance.", "Without the coupling, the conduction edge isn't a threefold level that lies clear of the other bands, so it gets no split-off energy.", "The remaining notes are on the crystal's structure and ground state.", "At its size, the gap in r²SCAN+rVV10 is typically 20 to 40% too narrow, by our tests, and can be under half the real one."]}, "run_times": {"this_property": ["r²SCAN single point, 2 runs (8 atoms): 7 s (36 k-points) and 14 s (200 k-points) on 4 vCPUs (Intel Xeon).", "r²SCAN single point with band energies (8 atoms, 120 k-points, bands at 109 k-points): 9 s on 16 vCPUs (Intel Xeon).", "r²SCAN single point with band energies, 2 runs (8 atoms, 120 k-points): 10 s (bands at 19 k-points) and 11 s (bands at 10 k-points) on 4 vCPUs (Intel Xeon).", "r²SCAN+SOC single point with band energies (8 atoms, 64 k-points, with a search for the band edges over many further k-points): 17 s on 16 vCPUs (Intel Xeon).", "Together these used 9.7 vCPU-minutes."]}}